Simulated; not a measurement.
{"formula": "Ca3IrO6", "space_group": "P2_1/c", "property": "electronic permittivity and Born charges", "method": {"name": "HSE06 perturbation theory, with the ions held, on the structure from r²SCAN, in its magnetic order and averaged over that order's domains", "program": "dft", "known_error": "In our tests of HSE06 on 15 magnetic insulators, beside four in which it gave no value or didn't finish, the electronic permittivity was typically 6% from the measured one, and no crystal's mean error was much over 10%, except in two compounds of Eu, whose values were 20 and 51% too high, but no tested crystal had a moment on a 4d or 5d metal."}, "notes": ["The indices and the reflectance, at normal incidence, hold well below the gap and above the vibrations, and the polarisability is by Clausius and Mossotti's relation. A single permittivity is a mean over directions, and the single index and the reflectance follow from the mean electronic permittivity. The principal indices are listed lowest first, and the birefringence is their spread.", "Tensors have x along a and y in the plane of a and b, and a Born tensor is that of the atom at its site's listed position, with a row for each direction of the field. An element's sites are numbered in the structure's order.", "The structure's stability wasn't tested in HSE06.", "The values leave out spin–orbit coupling.", "The remaining notes are on the crystal's structure and ground state.", "The magnetic orders were compared without spin–orbit coupling, which is strong on Ir, and can change which is lowest.", "r²SCAN can choose the wrong magnetic order, or give one to a crystal that really has none."], "caution": "Some of these results are doubtful; see the notes after them.", "structure": {"cell": {"a": 5.518, "b": 5.807, "c": 9.688, "beta": 124.67}, "sites": [["Ca", "2a", 0, 0, 0], ["Ca", "4e", 0.2636, 0.0617, 0.7456], ["Ir", "2d", 0.5, 0, 0.5], ["O", "4e", 0.1586, 0.0515, 0.2738], ["O", "4e", 0.2679, 0.6779, 0.0519], ["O", "4e", 0.4003, 0.2235, 0.0694]], "relaxed_in": "r²SCAN", "starting_structure": "a calculated one from the Open Quantum Materials Database"}, "values": {"electronic_permittivity": 4.89, "refractive_index": 2.21, "principal_refractive_indices": [2.162, 2.233, 2.236], "birefringence": 0.075, "reflectance_below_the_gap": 0.142, "electronic_polarisability_Å3_per_formula_unit": 17.2, "electronic_permittivity_tensor": [[4.88, 0, -0.16], [0, 4.98, 0], [-0.16, 0, 4.8]], "born_charges_e": [{"site": "Ca1", "mean": 3.19, "tensor": [[3.1, -0.48, 0.59], [0.36, 3.39, 0.04], [-0.58, 0.27, 3.09]]}, {"site": "Ca2", "mean": 2.46, "tensor": [[2.5, -0.11, -0.25], [-0.26, 2.48, 0.16], [0.11, 0.44, 2.39]]}, {"site": "Ir", "mean": 6.68, "tensor": [[6.79, -0.35, -0.32], [-0.08, 6.65, -0.09], [-0.13, 0.07, 6.59]]}, {"site": "O1", "mean": -2.46, "tensor": [[-1.96, 0.01, -0.71], [-0.12, -1.65, 0.41], [-0.67, 0.39, -3.75]]}, {"site": "O2", "mean": -2.44, "tensor": [[-3.24, 1.09, 0.4], [1.08, -2.41, -0.31], [0.46, -0.2, -1.68]]}, {"site": "O3", "mean": -2.49, "tensor": [[-2.24, -1.08, 0.43], [-1.09, -3.44, 0.68], [0.45, 0.73, -1.79]]}]}, "ground_state": {"method": "r²SCAN", "program": "dft", "energy_above_hull_meV_per_atom": 0, "magnetic_order": "antiferromagnetic"}, "notes_on_the_results": {"notes": ["Those differ slightly, which adds to the error of any difference between the runs, and can by itself fail a check.", "The field's first k-mesh was too coarse, so HSE06's response is from a finer one.", "Where the gap without exact exchange is narrow or closed, as it is here, HSE06's electronic permittivity can be far off.", "The remaining notes are on the crystal's structure and ground state.", "Without a U, the gap in r²SCAN of a compound with moments on an open d shell can be several times too narrow."]}, "run_times": {"this_property": ["HSE06 single point (40 atoms, 16 k-points, spin-polarised): 1.8 min on 16 vCPUs (AMD EPYC).", "HSE06 DFPT permittivity and Born charges with their ground state (40 atoms, 16 k-points, spin-polarised): 82 min on 32 vCPUs (AMD EPYC).", "PBEsol+U single point, 7 runs (40 atoms, spin-polarised): from 14 s (16 k-points) to 54 s (90 k-points) on 16 vCPUs, summing to 2.8 min.", "PBEsol+U search for the lowest filling of the orbitals (40 atoms, 8 k-points, spin-polarised, light settings): 28 s on 4 vCPUs (AMD EPYC).", "PBEsol+U single point with band energies, 3 runs (40 atoms, 90 k-points, spin-polarised): from 46 s (bands at 15 k-points) to 1.9 min (bands at 155 k-points) on 16 vCPUs (AMD EPYC), summing to 3.6 min.", "HSE06 DFPT permittivity and Born charges with their ground state (40 atoms, 72 k-points, further k-points of its own for the field's response, spin-polarised): 1.8 h on 32 vCPUs (Intel Xeon).", "Together these used 105 vCPU-hours."]}}